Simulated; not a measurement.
{"series": "Pd adatoms on faces of Ag", "what_changes": "the face", "about": "These values are gathered from the members' own records, and the series may have further members that aren't given here. A pair of members is compared in the methods that have both. The methods disagree on it if two put it in opposite orders, each by more than any stated margin, and it's otherwise too close to tell if one is within that margin. Signs are counted likewise. A percentage is null where the mean size is within the margin. Agreement between methods doesn't show that they're right.", "quantities": [{"quantity": "barrier for hopping, in the easiest direction, in eV", "methods_and_checks": ["Plane-wave PAW in the DFT code. Sites and paths were searched on a learned potential that was corrected to each member's first method, and were converged in every semilocal one, while any hybrid's values are single points. A barrier for hopping is the highest saddle on the lowest route that was found from the adatom's lowest site to a copy of it, less that site's energy. On flat faces, mostly of metals, r²SCAN+rVV10's barriers have a median error of 26% against 87 measurements, which misses our mark of 20%."], "members": [{"member": "Ag(100)", "r²SCAN+rVV10": 0.843, "PBEsol": 0.88, "RPBE": 0.7}, {"member": "Ag(110)", "note": "Its own record lists a doubt, and the adatom is only metastable on the surface. A rearranged structure has an adsorption energy of -4.12 eV in r²SCAN+rVV10.", "r²SCAN+rVV10": 0.405, "PBEsol": 0.434, "RPBE": 0.345}, {"member": "Ag(111)", "r²SCAN+rVV10": 0.054, "PBEsol": 0.061, "RPBE": 0.045}], "agreement": {"margin": 0.02, "all methods": {"on_each_member's_sign": {"agree": 3, "disagree": 0}, "on_each_pair's_order": {"agree": 3, "disagree": 0}}, "PBEsol against r²SCAN+rVV10": {"on_each_member's_sign": {"agree": 3, "disagree": 0}, "on_each_pair's_order": {"agree": 3, "disagree": 0}, "mean_difference": 0.0243, "mean_absolute_difference_as_percent_of_the_mean_size": 5.6, "mean_absolute_difference_in_changes_between_members_as_percent_of_their_mean_size": 3.8}, "RPBE against r²SCAN+rVV10": {"on_each_member's_sign": {"agree": 3, "disagree": 0}, "on_each_pair's_order": {"agree": 3, "disagree": 0}, "mean_difference": -0.0707, "mean_absolute_difference_as_percent_of_the_mean_size": 16.3, "mean_absolute_difference_in_changes_between_members_as_percent_of_their_mean_size": 17.0}}}, {"quantity": "barrier for exchange with a surface atom, in eV", "methods_and_checks": ["Plane-wave PAW in the DFT code. Sites and paths were searched on a learned potential that was corrected to each member's first method, and were converged in every semilocal one, while any hybrid's values are single points. In an exchange the adatom takes a surface atom's place, and that atom becomes the adatom. On flat faces, mostly of metals, r²SCAN+rVV10's barriers have a median error of 26% against 87 measurements, which misses our mark of 20%."], "members": [{"member": "Ag(100)", "r²SCAN+rVV10": 0.609, "PBEsol": 0.66, "RPBE": 0.49}, {"member": "Ag(110)", "note": "Its own record lists a doubt, and the adatom is only metastable on the surface. A rearranged structure has an adsorption energy of -4.12 eV in r²SCAN+rVV10.", "r²SCAN+rVV10": 0.322, "PBEsol": 0.366, "RPBE": 0.282}], "agreement": {"margin": 0.02, "all methods": {"on_each_member's_sign": {"agree": 2, "disagree": 0}, "on_each_pair's_order": {"agree": 1, "disagree": 0}}, "PBEsol against r²SCAN+rVV10": {"on_each_member's_sign": {"agree": 2, "disagree": 0}, "on_each_pair's_order": {"agree": 1, "disagree": 0}, "mean_difference": 0.0475, "mean_absolute_difference_as_percent_of_the_mean_size": 10.2, "mean_absolute_difference_in_changes_between_members_as_percent_of_their_mean_size": 2.4}, "RPBE against r²SCAN+rVV10": {"on_each_member's_sign": {"agree": 2, "disagree": 0}, "on_each_pair's_order": {"agree": 1, "disagree": 0}, "mean_difference": -0.0795, "mean_absolute_difference_as_percent_of_the_mean_size": 17.1, "mean_absolute_difference_in_changes_between_members_as_percent_of_their_mean_size": 27.5}}}, {"quantity": "adsorption energy, in eV", "methods_and_checks": ["Plane-wave PAW in the DFT code. Sites and paths were searched on a learned potential that was corrected to each member's first method, and were converged in every semilocal one, while any hybrid's values are single points. An adsorption energy is from the clean slab and the free atom, and is negative where the atom binds. Against 26 measured adsorption energies of metal atoms, nearly all on metals, r²SCAN+rVV10's median error is 26% (0.53 eV; always guessing the measured median gives 15%), and it binds too strongly in 21. That misses our mark of 10%."], "members": [{"member": "Ag(100)", "r²SCAN+rVV10": -3.5, "PBEsol": -3.441, "RPBE": -2.407}, {"member": "Ag(110)", "note": "Its own record lists a doubt, and the adatom is only metastable on the surface. A rearranged structure has an adsorption energy of -4.12 eV in r²SCAN+rVV10.", "r²SCAN+rVV10": -3.897, "PBEsol": -3.833, "RPBE": -2.683}, {"member": "Ag(111)", "r²SCAN+rVV10": -3.066, "PBEsol": -2.974, "RPBE": -2.07}], "agreement": {"margin": 0.02, "all methods": {"on_each_member's_sign": {"agree": 3, "disagree": 0}, "on_each_pair's_order": {"agree": 3, "disagree": 0}}, "PBEsol against r²SCAN+rVV10": {"on_each_member's_sign": {"agree": 3, "disagree": 0}, "on_each_pair's_order": {"agree": 3, "disagree": 0}, "mean_difference": 0.0717, "mean_absolute_difference_as_percent_of_the_mean_size": 2.1, "mean_absolute_difference_in_changes_between_members_as_percent_of_their_mean_size": 4.0}, "RPBE against r²SCAN+rVV10": {"on_each_member's_sign": {"agree": 3, "disagree": 0}, "on_each_pair's_order": {"agree": 3, "disagree": 0}, "mean_difference": 1.1, "mean_absolute_difference_as_percent_of_the_mean_size": 31.6, "mean_absolute_difference_in_changes_between_members_as_percent_of_their_mean_size": 26.2}}}]}